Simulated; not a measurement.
{"formula": "ScVO3", "space_group": "Pnma", "property": "refractive index and optical absorption", "method": {"name": "r²SCAN+U by independent particles, moved to HSE06's gap, without excitons, local fields, phonons or spin–orbit coupling", "program": "dft", "known_error": "We have no test on magnets, and in our tests on 54 other crystals with direct gaps over 1.2 eV, it missed the refractive index measured below the gap by 3% on average."}, "notes": ["The onsets share the error of HSE06's gap. In our tests on seven magnetic oxides of Ti or V, HSE06's gap was 0.9 to 2.2 eV wider than the measured one.", "Coordinates of k are in the reciprocal axes of the conventional cell.", "The remaining notes are on the crystal's structure and ground state.", "In our tests on oxides, the gap in r²SCAN with a U missed measured ones by 0.5 eV on average, and was about as often too wide as too narrow.", "r²SCAN+U can choose the wrong magnetic order, or give one to a crystal that really has none."], "caution": "Some of these results are doubtful; see the notes after them.", "structure": {"cell": {"a": 5.336, "b": 7.693, "c": 5.035}, "sites": [["Sc", "4c", 0.0663, 0.25, 0.4786], ["V", "4a", 0, 0, 0], ["O", "4c", 0.4301, 0.25, 0.6445], ["O", "8d", 0.1947, 0.5747, 0.6869]], "relaxed_in": "r²SCAN+U (U = 1 eV on V)", "starting_structure": "a calculated one from the Materials Project"}, "values": {"refractive_index_at_long_wavelengths": 2.25, "electronic_permittivity": 5.06, "refractive_index_at_589_nm": 2.39, "refractive_index_at_589_nm_by_polarisation": {"along a": 2.55, "along b": 2.11, "along c": 2.49}, "birefringence_at_long_wavelengths": 0.294, "birefringence_at_589_nm": 0.436, "abbe_number": null, "onset_of_direct_absorption_at_1_per_μm_eV": 2.75, "onset_above_band_gap_eV": 0.05, "onset_of_direct_absorption_at_10_per_μm_eV": 2.78, "direct_absorption_at_589_nm_per_μm": 0, "efficiency_of_an_ideal_solar_cell_0.5_μm_thick_by_direct_absorption_percent": 7.6}, "ground_state": {"method": "r²SCAN+U", "program": "dft", "energy_above_hull_meV_per_atom": 35, "magnetic_order": "antiferromagnetic"}, "notes_on_the_results": {"notes": ["Every transition is moved up by 1.53 eV, which makes the least direct gap 2.75 eV, as in HSE06. The band gap in HSE06 is 2.70 eV, and without phonons nothing is absorbed between the two.", "The transition across r²SCAN+U's least direct gap, at a point near k = (0, 0, 0.28), is weak: its Kane energy 2|p|²/m is 0.01 eV, as a mean over polarisations (0.03 along a, 0.00 along b and 0.00 along c). No transition at that point up to 3.0 eV higher has a mean Kane energy of 1 eV. But absorption is strong just above that gap, so the transition across the least direct gap doesn't describe the edge.", "Some polarisation reaches 1 per μm at 2.75 eV, and at 2.98 eV all of them do, a spread of 0.23 eV. By axis, it is first reached at 2.75 eV along a, 2.98 eV along b and 2.75 eV along c.", "Up to 10 eV, the mean ε₂, smoothed, has peaks of 4.1 at 3.0 eV, 0.46 at 4.2 eV and 7.2 at 8.1 eV.", "The mean index rises by 0.2280 from 656 to 486 nm, for an Abbe number of 6.1, which doesn't count, since the crystal absorbs at or near those wavelengths.", "Sunlight (AM1.5G) offers 4.0 mA/cm² above the band gap of 2.70 eV, of which a film 500 nm thick on a mirror, with no reflection at its front, absorbs 3.4 by direct transitions. With only the radiative loss of a perfect absorber with that gap, a film's efficiency would be 7.6%. That is as uncertain as the absorption near the edge.", "The shift exceeds the gap that it corrects, so the strength of the absorption near the edge is uncertain. Where that absorption is strong, the index is uncertain too, even at long wavelengths. In a magnet one shift for all transitions is crude, and those within an ion's own shell, which colour many such crystals, are missing."]}, "run_times": {"this_property": ["HSE06 single point with band energies (20 atoms, 32 k-points, bands at 6 k-points, spin-polarised): 4.0 min on 16 vCPUs (AMD EPYC).", "r²SCAN+U single point with independent-particle optics, 2 runs (20 atoms, 200 k-points, spin-polarised): 31 s (1 k-point for the optics, 65 empty bands) and 14 min (90 empty bands) on 16 vCPUs (AMD EPYC).", "Together these used 4.8 vCPU-hours."]}}